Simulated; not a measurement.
{"formula": "Hf3Au2Ga4", "space_group": "C2/m", "property": "orbital make-up of the electronic states", "method": {"name": "r²SCAN, with Löwdin's projections of the states", "program": "our DFT code", "known_error": "In our tests on 61 crystals, our DFT code and VASP agreed within 0.05 eV on a centre and 1 point on a share nine times in ten, but another choice of orbitals often changes a share by 10 to 60% of itself, and typically moves a centre by 0.1 eV, or by 0.3 for an early metal's d and 0.7 for a metal's p."}, "notes": ["Our DFT code projects the states on free atoms' orbitals, made orthogonal by Löwdin's method, and our own script averages over energy, so counts and shares are approximate.", "A shell's centre is the mean energy of the middle 80% of its filled states, over all its element's atoms, and its marks are the means around their 10% and 90% points. Its count includes its share of the bonds, so a formally empty shell has one too.", "Energies are from the Fermi level, and states are counted down to −12 eV, or −17 for Hf 5d, Ga 4s and Ga 4p. A shell may have gaps between its marks, so its centre is a mean and needn't be a level. Weight in a distant band can pull a mark far out, and the centre too.", "Densities of states are of both spins, and are converged to about 5%, except beside narrow peaks and in dips. Those at the Fermi level are averaged over about 0.1 eV, so beside a steep edge they take in its tail.", "The rest of the states lies in shells that aren't named, such as most elements' outer s, or in no orbital, as between the atoms. Most metals' empty p shells aren't projected on, so their neighbours' counts and shares take in part of that weight.", "These states are calculated without spin–orbit coupling, which would split Au 5d and Hf 5d."], "values": {"filled_shells": {"Hf 5d": {"electrons_per_atom": 3.1, "centre_eV": -2.58, "lower_mark_eV": -7.1, "upper_mark_eV": -0.4}, "Au 5d": {"electrons_per_atom": 9.4, "centre_eV": -5.74, "lower_mark_eV": -6.8, "upper_mark_eV": -4.0}, "Ga 4s": {"electrons_per_atom": 1.0, "centre_eV": -7.57, "lower_mark_eV": -10.1, "upper_mark_eV": -3.0}, "Ga 4p": {"electrons_per_atom": 2.4, "centre_eV": -3.79, "lower_mark_eV": -8.0, "upper_mark_eV": -1.0}}, "states_at_the_fermi_level_per_eV_per_atom": 0.4, "mean_states_per_eV_per_atom_in_ranges_from_the_fermi_level": {"−1.5 to 0 eV": 0.48, "−0.3 to 0 eV": 0.4, "0 to 0.3 eV": 0.36, "0 to 1.5 eV": 0.42}, "shares_at_the_fermi_level_percent": {"Hf 5d": 68, "Ga 4p": 19, "Au 5d": 7, "Ga 4s": 1, "the rest": 5}, "states_at_the_fermi_level_per_eV_per_atom_of_its_element": {"Hf 5d": 0.81, "Au 5d": 0.12, "Ga 4s": 0.012, "Ga 4p": 0.17}}, "structure": {"cell": {"a": 9.865, "b": 4.391, "c": 8.22, "beta": 117.44}, "sites": [["Hf", "2a", 0, 0, 0], ["Hf", "4i", 0.3397, 0, 0.3255], ["Au", "4i", 0.3761, 0, 0.7128], ["Ga", "4i", 0.063, 0, 0.3972], ["Ga", "4i", 0.2761, 0, 0.9464]], "relaxed_in": "r²SCAN", "starting_structure": "a calculated one from the Alexandria database"}, "ground_state": {"method": "r²SCAN", "program": "our DFT code", "energy_above_hull_meV_per_atom": 59, "magnetic_order": "none"}, "notes_on_the_results": {"notes": ["Within 1.5 eV of the Fermi level the density of states, per eV and atom and averaged over about 0.1 eV, is highest (0.76) at the upper end of that range. Within 1.5 eV of the Fermi level it is lowest (0.19) at +0.70 eV."]}, "run_times": {"this_property": ["Our DFT code, r²SCAN single point with density of states (9 atoms, 9×9×9 k-mesh, 17×17×17 k-mesh for the density of states): 77 s on 16 vCPUs (AMD EPYC)."]}}